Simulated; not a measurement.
{"formula": "Y4PtAsTe2", "space_group": "P2/m", "property": "relaxed structure and formation energy", "method": {"name": "r²SCAN+rVV10", "program": "dft"}, "notes": ["A learned potential took the relaxation's first steps, and DFT finished it. No distortion of lower symmetry was looked for, except any that an order of spins or orbitals brings, so the crystal may be unstable against one.", "The values with spin–orbit coupling rest on a further run, with no atom moved. All the others leave it out.", "The hull is built from a list of measured and predicted phases of these elements, in the same method. Most of those were relaxed by a learned potential and then loosely by DFT, which in a few left the potential's cell as it was.", "In our tests the cohesive energies of 22 transition metals missed by 0.4 eV per atom on average, and a compound carries its elements' errors in proportion.", "The states at the Fermi level are averaged over about 0.1 eV.", "A label such as Y1 counts that element's sites, in the structure's order.", "The formation energy is relative to hcp Y (ferromagnetic in r²SCAN+rVV10, unlike the real metal; the moments lower that metal by about 40 meV per Y atom), fcc Pt, grey As and trigonal Te.", "Our list of phases has no other structure of this formula, so none was compared."], "structure": {"cell": {"a": 7.34, "b": 4.16, "c": 7.459, "beta": 109.2}, "sites": [["Y", "2m", 0.2586, 0, 0.78], ["Y", "2n", 0.2291, 0.5, 0.2108], ["Pt", "1a", 0, 0, 0], ["As", "1e", 0.5, 0.5, 0], ["Te", "1f", 0, 0.5, 0.5], ["Te", "1g", 0.5, 0, 0.5]], "relaxed_in": "r²SCAN+rVV10", "before_relaxation": {"source": "a calculated one from the Alexandria database", "space_group": "P2/m", "cell": {"a": 7.39, "b": 4.182, "c": 7.495, "beta": 108.94}, "sites": [["Y", "2m", 0.2595, 0, 0.7799], ["Y", "2n", 0.2309, 0.5, 0.212], ["Pt", "1a", 0, 0, 0], ["As", "1e", 0.5, 0.5, 0], ["Te", "1f", 0, 0.5, 0.5], ["Te", "1g", 0.5, 0, 0.5]]}}, "values": {"formation_energy_eV_per_atom": -1.568, "energy_above_hull_meV_per_atom": 64, "cohesive_energy_eV_per_atom": 5.51, "band_gap_eV": 0.0, "states_at_fermi_level_per_eV_per_atom": 0.58, "unenhanced_sommerfeld_coefficient_mJ_per_K2_per_mol_of_atoms": 1.37, "density_g_per_cm3": 6.8, "volume_Å3_per_atom": 26.88, "magnetic_order": "none", "formation_energy_with_spin_orbit_eV_per_atom": -1.565, "band_gap_with_spin_orbit_eV": 0.0, "states_at_fermi_level_with_spin_orbit_per_eV_per_atom": 0.54, "dimensions_of_bonding": 3, "is_polar": false, "nearest_neighbours_Å": {"Y–Pt": 2.81, "Y–As": 2.87, "Y–Te": 3.11}, "neighbours": {"Y1": "2 As at 2.87 Å, 1 Pt at 2.89 Å and 3 Te (2 at 3.11 and 1 at 3.15 Å)", "Y2": "2 Pt at 2.81 Å, 1 As at 2.91 Å and 3 Te (1 at 3.14 and 2 at 3.18 Å)", "Pt": "6 Y (4 at 2.81 and 2 at 2.89 Å) [octahedron, angles 84 to 96°]", "As": "6 Y (4 at 2.87 and 2 at 2.91 Å)", "Te1": "6 Y (4 at 3.11 and 2 at 3.14 Å)", "Te2": "6 Y (2 at 3.15 and 4 at 3.18 Å)"}, "shortest_distances_of_other_pairs_Å": {"Y–Y": 3.77}, "lowest_mixture_of_other_formulas": [{"formula": "Y2AsTe", "space_group": "P6_3/mmc", "share_of_atoms": 0.5, "formation_energy_eV_per_atom": -1.787, "structure_is_by_analogy": true}, {"formula": "Y6PtTe5", "space_group": "C2/m", "share_of_atoms": 0.3, "formation_energy_eV_per_atom": -1.583, "structure_is_from": "Alexandria"}, {"formula": "YPt", "space_group": "Pnma", "share_of_atoms": 0.2, "formation_energy_eV_per_atom": -1.322, "structure_is_from": "the Materials Project"}], "energy_above_that_mixture_meV_per_atom": 64}, "notes_on_the_results": {"notes": ["Through its 2 As and 3 Te, Y1 shares edges with 8 Y, and corners with 9 Y (Y–As/Te–Y 83 to 180°). Through its 1 As and 3 Te, Y2 shares edges with 5 Y, and corners with 10 Y (Y–As/Te–Y 82 to 180°). That count leaves out Pt.", "No lower state came from starting with parallel or opposed spins. The relaxation ended with a net 0.10 μB in its cell of 8 atoms, which counts as only a trace, so the final run had no spin."], "on_the_method": {"known_error": "On compounds with a large volume per atom in our tests, it missed measured formation enthalpies by 0.06 eV per atom and volumes by 1.7% on average. Its competing phases and elements may have used any of our builds. Put on one zero, their energies agreed within 0.13 meV per atom in nine of ten, but about one magnetic run in fifty ended in another state."}}, "run_times": {"relaxation_and_ground_state": ["The learned potential PET-MAD, first guess at the structure, which DFT may not use (8 atoms): 13 s on 4 vCPUs (AMD EPYC).", "r²SCAN+rVV10 single point, 3 runs (8 atoms): from 10 s (144 k-points, light settings) to 13 s (160 k-points, light settings) on 4 vCPUs (AMD EPYC), summing to 35 s.", "r²SCAN+rVV10 single point, 9 runs: from 7 s (8 atoms, 144 k-points, spin-polarised, light settings) to 18 s (16 atoms, 72 k-points, spin-polarised, light settings) on 16 vCPUs (AMD EPYC), summing to 1.8 min.", "r²SCAN+rVV10 relaxation, 2 runs (8 atoms, 168 k-points, spin-polarised, 5 steps): 30 to 41 s each on 16 vCPUs (AMD EPYC).", "r²SCAN+rVV10 single point with band energies (8 atoms, 240 k-points, bands at 299 k-points): 14 s on 16 vCPUs (AMD EPYC).", "r²SCAN+rVV10 single point with density of states (8 atoms, 96 k-points, 768-point k-mesh for the density of states): 14 s on 16 vCPUs (AMD EPYC).", "r²SCAN+rVV10+SOC single point with density of states (8 atoms, 96 k-points, 768-point k-mesh for the density of states): 30 s on 16 vCPUs (AMD EPYC).", "Together these used 66 vCPU-minutes."]}}